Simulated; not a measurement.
{"formula": "C4H16Br3CeO4", "space_group": "P-1", "property": "magnetic ground state among collinear orders", "method": {"name": "r²SCAN+rVV10", "program": "dft", "known_error": "On compounds of Ce, Yb and the actinides in our tests, it told rightly whether a magnet has a net moment or is an antiferromagnet in 29 of 41, and gave moments to 30 of 43 that have no magnetic order. Its competing phases and elements may have used any of our builds. Put on one zero, their energies agreed within 0.13 meV per atom in nine of ten, but about one magnetic run in fifty ended in another state."}, "notes": ["The moments are spins alone, and a site's is that within a sphere whose radius is about 0.4 of its atom's shortest bond.", "r²SCAN leaves the 4f electron of trivalent Ce at the Fermi level, which can make an insulator a metal. A partly filled 4f shell has several states in r²SCAN, and a calculation can end in one that is up to 0.1 eV per atom above the lowest.", "The moment on Ce is the spin alone, without the orbital moment, which opposes the spin and is usually larger."], "caution": "Some of these results are doubtful; see the notes after them.", "structure": {"cell": {"a": 8.306, "b": 8.719, "c": 10.424, "alpha": 112.4, "beta": 91.58, "gamma": 106.38}, "sites": [["Ce", "2i", 0.1647, 0.2759, 0.1803], ["H", "2i", 0.0083, 0.4118, 0.8763], ["H", "2i", 0.0191, -0.0249, 0.3576], ["H", "2i", 0.0141, 0.8303, 0.5221], ["H", "2i", 0.0817, 0.5391, 0.6646], ["H", "2i", 0.1292, 0.3468, 0.7394], ["H", "2i", 0.1587, 0.9811, 0.8072], ["H", "2i", 0.2164, 0.5509, 0.8863], ["H", "2i", 0.1912, 0.023, 0.6139], ["H", "2i", 0.2416, 0.733, 0.3689], ["H", "2i", 0.3466, 0.8388, 0.2633], ["H", "2i", 0.4017, 0.8811, 0.7153], ["H", "2i", 0.3545, 0.7687, 0.8279], ["H", "2i", 0.4068, 0.5878, 0.1386], ["H", "2i", 0.4695, 0.0369, 0.1188], ["H", "2i", 0.4942, 0.3469, 0.358], ["H", "2i", 0.4661, 0.7891, 0.3798], ["C", "2i", 0.0656, 0.9449, 0.6202], ["C", "2i", 0.1, 0.458, 0.816], ["C", "2i", 0.3468, 0.7462, 0.31], ["C", "2i", 0.456, 0.8457, 0.7923], ["O", "2i", 0.024, 0.5388, 0.7453], ["O", "2i", 0.0783, 0.8834, 0.7282], ["O", "2i", 0.3227, 0.5761, 0.2008], ["O", "2i", 0.4315, 0.2511, 0.2699], ["Br", "2i", 0.1268, 0.8829, 0.0548], ["Br", "2i", 0.2488, 0.4695, 0.4955], ["Br", "2i", 0.3588, 0.2502, 0.9382]], "relaxed_in": "r²SCAN+rVV10", "starting_structure": "a measured one from the Crystallography Open Database"}, "values": {"magnetic_order": "ferromagnetic", "kind_of_order_is_decided_in_this_method": false, "net_moment_μB_per_formula_unit": 1.0, "magnetisation_T": 0.035, "site_moments_μB": {"Ce": 0.96}, "list_of_orders": [{"order": "spins opposed in none of the Ce–Ce pairs at 4.79 Å, none at 7.32 Å, none at 7.37 Å and all at 7.52 Å", "energy_meV_per_magnetic_atom": 0.0}, {"order": "spins opposed in none of the Ce–Ce pairs at 4.79 Å, all at 7.32 Å, none at 7.37 Å and none at 7.52 Å", "energy_meV_per_magnetic_atom": 0.0}, {"order": "spins opposed in none of the Ce–Ce pairs at 4.79 Å, all at 7.32 Å, none at 7.37 Å and all at 7.52 Å", "energy_meV_per_magnetic_atom": 0.0}, {"order": "spins opposed in none of the Ce–Ce pairs at 4.79 Å, none at 7.32 Å, all at 7.37 Å and none at 7.52 Å", "energy_meV_per_magnetic_atom": 0.0}, {"order": "parallel spins", "energy_meV_per_magnetic_atom": 0}, {"order": "spins opposed in all of the Ce–Ce pairs at 4.79 Å, all at 7.32 Å, none at 7.37 Å and none at 7.52 Å", "energy_meV_per_magnetic_atom": 0.1}]}, "ground_state": {"method": "r²SCAN+rVV10", "program": "dft", "energy_above_hull_meV_per_atom": 118}, "notes_on_the_results": {"notes": ["By their coarse meshes of k-points, the list's energies can be several meV off.", "The lowest orders that were compared lie within 1 meV per magnetic atom of each other, so in this method the crystal would order only below about 10 K, if at all, unless other pairs of spins couple more strongly.", "The magnetic order is undecided, since the lowest states are too close to rank with confidence. One of them has opposed spins and no net moment, and the values are for another.", "This is the lowest state found from 17 collinear starts. The list's distances and energies, per Ce, are from rougher runs with fewer k-points, on the structure relaxed from parallel spins. The list leaves out further states, from 0.0 up.", "Beside the open 4f shell of trivalent Ce, the gap in r²SCAN+rVV10 usually opens at the 4f levels, and one of this size was typically a third of HSE06's in our tests."]}}